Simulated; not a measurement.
{"formula": "Pt5Cu2Si", "space_group": "Pbam", "property": "orbital make-up of the electronic states", "method": {"name": "r²SCAN, with Löwdin's projections of the states", "program": "our DFT code", "known_error": "In our tests on 61 crystals, our DFT code and VASP agreed within 0.05 eV on a centre and 1 point on a share nine times in ten, but another choice of orbitals often changes a share by 10 to 60% of itself, and typically moves a centre by 0.1 eV, or by 0.3 for an early metal's d and 0.7 for a metal's p."}, "notes": ["Our DFT code projects the states on free atoms' orbitals, made orthogonal by Löwdin's method, and our own script averages over energy, so counts and shares are approximate.", "A shell's centre is the mean energy of the middle 80% of its filled states, over all its element's atoms, and its marks are the means around their 10% and 90% points. Its count includes its share of the bonds, so a formally empty shell has one too.", "Energies are from the Fermi level, and states are counted down to −12 eV, or −17 for Si 3p. A shell may have gaps between its marks, so its centre is a mean and needn't be a level. Weight in a distant band can pull a mark far out, and the centre too.", "Densities of states are of both spins, and are converged to about 5%, except beside narrow peaks and in dips. Those at the Fermi level are averaged over about 0.1 eV, so beside a steep edge they take in its tail.", "The rest of the states lies in shells that aren't named, such as most elements' outer s, or in no orbital, as between the atoms. Most metals' empty p shells aren't projected on, so their neighbours' counts and shares take in part of that weight.", "These states are calculated without spin–orbit coupling, which would split Pt 5d."], "values": {"filled_shells": {"Pt 5d": {"electrons_per_atom": 9.1, "centre_eV": -3.45, "lower_mark_eV": -6.0, "upper_mark_eV": -0.9}, "Cu 3d": {"electrons_per_atom": 9.7, "centre_eV": -2.34, "lower_mark_eV": -4.3, "upper_mark_eV": -0.9}, "Si 3p": {"electrons_per_atom": 2.7, "centre_eV": -5.53, "lower_mark_eV": -7.8, "upper_mark_eV": -1.8}}, "states_at_the_fermi_level_per_eV_per_atom": 0.56, "mean_states_per_eV_per_atom_in_ranges_from_the_fermi_level": {"−1.5 to 0 eV": 1.18, "−0.3 to 0 eV": 0.65, "0 to 0.3 eV": 0.45, "0 to 1.5 eV": 0.32}, "shares_at_the_fermi_level_percent": {"Pt 5d": 62, "Cu 3d": 15, "Si 3p": 7, "the rest": 17}, "states_at_the_fermi_level_per_eV_per_atom_of_its_element": {"Pt 5d": 0.55, "Cu 3d": 0.33, "Si 3p": 0.3}}, "structure": {"cell": {"a": 5.361, "b": 10.35, "c": 4.029}, "sites": [["Pt", "2a", 0, 0, 0], ["Pt", "4g", 0.0807, 0.2692, 0], ["Pt", "4h", 0.1845, 0.6013, 0.5], ["Cu", "4h", 0.1663, 0.8576, 0.5], ["Si", "2c", 0, 0.5, 0]], "relaxed_in": "r²SCAN", "starting_structure": "a calculated one from the Alexandria database"}, "ground_state": {"method": "r²SCAN", "program": "our DFT code", "energy_above_hull_meV_per_atom": 34, "magnetic_order": "none"}, "notes_on_the_results": {"notes": ["Within 1.5 eV of the Fermi level the density of states, per eV and atom and averaged over about 0.1 eV, is highest (1.72) at −0.95 eV. Within 1.5 eV of the Fermi level it is lowest (0.22) at +0.60 eV."]}, "run_times": {"this_property": ["Our DFT code, r²SCAN single point with density of states (16 atoms, 252 k-points, 1,344-point k-mesh for the density of states): 52 s on 16 vCPUs (AMD EPYC)."]}}